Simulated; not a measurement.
{"formula": "Ca3Pt8Sb", "space_group": "R3m", "property": "orbital make-up of the electronic states", "method": {"name": "r²SCAN, with Löwdin's projections of the states", "program": "our DFT code", "known_error": "In our tests on 61 crystals, our DFT code and VASP agreed within 0.05 eV on a centre and 1 point on a share nine times in ten, but another choice of orbitals often changes a share by 10 to 60% of itself, and typically moves a centre by 0.1 eV, or by 0.3 for an early metal's d and 0.7 for a metal's p."}, "notes": ["Our DFT code projects the states on free atoms' orbitals, made orthogonal by Löwdin's method, and our own script averages over energy, so counts and shares are approximate.", "A shell's centre is the mean energy of the middle 80% of its filled states, over all its element's atoms, and its marks are the means around their 10% and 90% points. Its count includes its share of the bonds, so a formally empty shell has one too.", "Energies are from the Fermi level, and states are counted down to −12 eV, or −17 for Sb 5s and Sb 5p. A shell may have gaps between its marks, so its centre is a mean and needn't be a level. Weight in a distant band can pull a mark far out, and the centre too.", "Densities of states are of both spins, and are converged to about 5%, except beside narrow peaks and in dips. Those at the Fermi level are averaged over about 0.1 eV, so beside a steep edge they take in its tail.", "The rest of the states lies in shells that aren't named, such as most elements' outer s, or in no orbital, as between the atoms. Most metals' empty p shells aren't projected on, so their neighbours' counts and shares take in part of that weight.", "The empty d shell of Ca is projected on for the shares, and not for the counts.", "The d shell of Ca is wide enough to take in part of the neighbours' states, so its weight at the Fermi level can be too high.", "These states are calculated without spin–orbit coupling, which would split Pt 5d and Sb 5p."], "values": {"filled_shells": {"Pt 5d": {"electrons_per_atom": 9.1, "centre_eV": -3.26, "lower_mark_eV": -5.4, "upper_mark_eV": -1.2}, "Sb 5s": {"electrons_per_atom": 1.8, "centre_eV": -9.47, "lower_mark_eV": -11.0, "upper_mark_eV": -2.2}, "Sb 5p": {"electrons_per_atom": 3.4, "centre_eV": -3.92, "lower_mark_eV": -6.4, "upper_mark_eV": -0.3}}, "states_at_the_fermi_level_per_eV_per_atom": 0.52, "mean_states_per_eV_per_atom_in_ranges_from_the_fermi_level": {"−1.5 to 0 eV": 0.67, "−0.3 to 0 eV": 0.6, "0 to 0.3 eV": 0.47, "0 to 1.5 eV": 0.41}, "shares_at_the_fermi_level_percent": {"Pt 5d": 57, "Sb 5p": 14, "Ca 3d": 9, "the rest": 20}, "states_at_the_fermi_level_per_eV_per_atom_of_its_element": {"Ca 3d": 0.18, "Pt 5d": 0.45, "Sb 5s": 0.018, "Sb 5p": 0.86}}, "structure": {"cell": {"a": 5.424, "c": 26.606}, "sites": [["Ca", "3a", 0, 0, 0], ["Ca", "3a", 0, 0, 0.1304], ["Ca", "3a", 0, 0, 0.5151], ["Pt", "3a", 0, 0, 0.3148], ["Pt", "3a", 0, 0, 0.8174], ["Pt", "9b", 0.164, 0.836, 0.4025], ["Pt", "9b", 0.1667, 0.8333, 0.8988], ["Sb", "3a", 0, 0, 0.6516]], "relaxed_in": "r²SCAN", "starting_structure": "a calculated one from the Alexandria database"}, "ground_state": {"method": "r²SCAN", "program": "our DFT code", "energy_above_hull_meV_per_atom": 57, "magnetic_order": "none"}, "notes_on_the_results": {"notes": ["Within 1.5 eV of the Fermi level the density of states, per eV and atom and averaged over about 0.1 eV, is highest (1.39) at the lower end of that range. Within 1.5 eV of the Fermi level it is lowest (0.21) at +1.40 eV."]}, "run_times": {"this_property": ["Our DFT code, r²SCAN single point with density of states, 2 runs (12 atoms, 8×8×8 k-mesh, 14×14×14 k-mesh for the density of states): 85 to 90 s each on 16 vCPUs (AMD EPYC).", "Of these, the runs added for the analysis of the shells (methods run: r²SCAN) used 23 vCPU-minutes.", "Of these, the runs added for the analysis of the Fermi level (methods run: r²SCAN) used 24 vCPU-minutes.", "A calculation may also rest on runs that weren't added for it."]}}